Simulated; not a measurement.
{"material": "amorphous SiO₂/largely crystalline HfO₂ with an oxide layer of 50% Mg and 50% Nb, at 10.9×10¹⁴ cations/cm²", "family": "thinner and thicker dipole layers between amorphous silica and largely crystalline hafnia", "design": {"dopant": "Mg", "codopant": "Nb", "share": 50, "cations": 12}, "added_cations_1e14_per_cm2": {"Mg": 5.44, "Nb": 5.44}, "method": "Learned potentials made this structure. NEP89 quenched the two films, and PET-MAD relaxed them, and then, with every mass set to 25 u, melted the middle of the stack at 5000 K, held it at 3200 K for 4.5 ps, cooled it to 1400 K in 9 ps and then to 100 K, and relaxed it. r²SCAN at 500 eV (PAW, Γ point, dipole correction) then relaxed it for up to 12 steps, towards 0.12 eV/Å. Atoms tagged 0 stayed where the potentials put them, and those tagged 2 moved as one body. The undoped stacks' and crystalline oxides' values were calculated beforehand in the DFT code, with the same PAW files. A threshold shift is the vacuum step of a blank, which is the same stack with a layer of HfO₂, less this stack's. The blank's layer has as many cations as this one. What HSE06 adds to the blank is taken from a blank with eight. No cell was tested for whether bonds still join the silica to the hafnia.", "check_against_measurements": "At this dose the method failed its check. With La, Al and Y, mean shifts from the blank were 0.37 V off, where predicting no shift gives 0.29, though the three came out in the measured order. From the stack with no layer, which wasn't the check's zero, they were 0.20 V off. The measured values were interpolated or scaled from other doses, and the other elements and quantities are unchecked at this one. Measured with Mg alone, in other stacks: −0.2 V (Ritzenthaler et al., ICICDT 2015) and −0.5 V (Sato et al., VLSI Symposium 2008), both at unknown doses. No measured shift was compared for Nb.", "limits": "There is no silicon channel, gate metal or fixed charge, and the layer was put at the interface by hand. The potentials have no explicit long-range electrostatics. PET-MAD's energies favour large dipoles more than r²SCAN's do, so it probably exaggerates differences between layers. The slab's free faces can set its gap. The melt's height is fixed by an assumed volume for each oxide, which the added thickness mostly repeats.", "note": "This is one small glass. Its step scatters from glass to glass by 0.6 to 1.2 V, depending on the layer, so only the mean of many is a prediction. A state's shares are as the DFT code divides it among the atoms, and another division would give other shares.", "zero_of_the_shifts": "The blank only adds HfO₂ to HfO₂, which should shift nothing, yet its vacuum step lies 0.41 ± 0.05 V from that of the stack with no layer, for an unknown cause. So the zero of these shifts is unsure by about that much, and those from the blank were mostly more negative than the measured ones. This layer's mean shift is negative from the blank and positive from the stack with no layer, so the calculation doesn't show which way it moves a threshold.", "threshold_shift_of_all_cells_V": {"mean": -0.16, "standard_error": 0.075, "cells": 128, "mean_from_the_stack_with_no_layer": 0.25}, "r2SCAN": {"vacuum_step_hafnia_less_silica_eV": -1.655, "slab_gap_eV": 3.852, "highest_filled_state_shares": {"Si": 0.0, "O": 0.92, "Hf": 0.08, "Nb": 0.0, "Mg": 0.0}, "lowest_empty_state_shares": {"Si": 0.01, "O": 0.31, "Hf": 0.03, "Nb": 0.65, "Mg": 0.0}, "threshold_shift_V": -0.003, "largest_force_left_eV_per_angstrom": 0.066, "dopants": {"Mg": {"effective_coordination_number": 4.49, "oxygen_bond_angstrom": 2.028, "share_of_its_oxygens_on_Si": 0.33, "share_of_its_oxygens_on_Hf": 0.33}, "Nb": {"effective_coordination_number": 4.47, "oxygen_bond_angstrom": 1.903, "share_of_its_oxygens_on_Si": 0.21, "share_of_its_oxygens_on_Hf": 0.42}}, "Si_O_Si_bridges": 44, "oxygens_on_one_Si": 8, "O_O_bonds": 0}, "structure_from_the_learned_potentials": {"cell_angstrom": [10.5, 10.5, 30.0], "elements": "Si O Si Si Si O O O O Si O O Si O O O O O Si O O Si O O Si Si O Si O Si O O O O Si O O Si O Si O O O Si Si O Si Si Si O Si O O O Si O O O O O O O O Si O O O O O Si O O Hf O Hf O O O O O O Hf O O O Hf Hf O Hf O O Hf Hf Hf O O Hf O Hf O O Hf Hf Hf O Hf O O O Hf O O Hf Hf Hf O O O O O O Hf O O Hf O O O O O O O O O O Hf O O Hf Hf O O O O O O O O O Nb O Nb Nb Mg O Mg O O Mg O O Mg O O O O Nb O O Nb Nb Mg O O O O Mg", "tags": "000010011100010000011100110110011101101110000110110000111001101111001000221212122212212122222111211121122122221122122121122111222221111112111111111111111111111111111111111111111", "positions_angstrom": [[8.664, 9.329, 6.168], [10.185, 8.838, 6.107], [7.684, 6.596, 6.021], [7.259, 2.282, 8.446], [7.232, 8.329, 11.416], [2.057, 10.131, 6.089], [5.978, 1.662, 7.653], [1.908, 4.04, 11.757], [3.569, 6.222, 12.123], [2.853, 2.376, 9.019], [9.453, 3.037, 5.174], [3.985, 9.291, 7.564], [4.941, 5.082, 6.194], [0.126, 0.056, 10.057], [10.035, 4.465, 7.423], [1.264, 8.725, 8.152], [8.048, 9.364, 7.688], [1.68, 3.224, 8.22], [7.469, 8.053, 8.487], [1.344, 0.033, 19.258], [3.839, 7.344, 9.736], [2.716, 1.064, 13.142], [6.226, 5.941, 5.678], [8.746, 0.332, 5.557], [5.318, 4.391, 9.112], [4.627, 6.643, 10.992], [8.416, 2.32, 7.331], [7.476, 1.028, 11.23], [4.137, 3.304, 9.263], [5.539, 1.998, 6.107], [4.389, 0.881, 5.837], [0.177, 6.807, 13.1], [0.115, 8.038, 10.678], [7.686, 1.287, 9.648], [3.386, 0.126, 6.878], [2.816, 1.51, 10.421], [0.438, 5.002, 9.845], [2.026, 5.938, 6.041], [8.996, 1.066, 11.953], [3.457, 10.498, 10.685], [6.793, 3.731, 8.979], [6.88, 1.986, 5.184], [7.811, 8.13, 5.419], [4.512, 8.522, 8.865], [0.859, 4.606, 8.337], [0.071, 2.588, 10.608], [0.012, 1.128, 11.289], [1.22, 8.806, 6.531], [0.394, 4.072, 11.181], [5.369, 5.332, 10.405], [9.922, 4.499, 5.794], [8.8, 5.603, 5.398], [1.813, 5.718, 7.642], [5.887, 7.891, 8.346], [10.059, 8.016, 12.233], [8.804, 2.878, 17.468], [7.17, 9.935, 11.652], [4.932, 5.23, 7.797], [3.539, 5.602, 5.575], [2.458, 0.39, 14.572], [1.15, 1.107, 12.515], [0.9, 5.006, 5.278], [4.722, 9.841, 9.896], [0.903, 9.132, 9.742], [7.912, 8.051, 9.989], [8.406, 7.79, 12.383], [4.967, 3.49, 5.883], [1.839, 7.519, 5.788], [2.322, 9.382, 10.442], [8.409, 1.913, 5.76], [7.998, 6.759, 7.635], [3.024, 1.074, 8.121], [6.29, 5.267, 23.3], [7.401, 3.517, 23.01], [5.22, 0.027, 20.67], [10.123, 0.015, 22.812], [5.188, 4.457, 13.253], [7.732, 1.768, 24.824], [0.408, 5.279, 21.037], [4.923, 1.764, 24.776], [10.122, 3.51, 22.808], [3.625, 0.014, 24.399], [8.947, 9.071, 20.466], [2.153, 0.014, 23.007], [7.403, 0.019, 23.01], [9.909, 7.148, 20.632], [1.038, 1.764, 23.289], [0.797, 9.226, 15.952], [1.04, 8.764, 23.292], [2.481, 8.765, 24.822], [2.48, 1.767, 24.815], [8.878, 3.514, 24.397], [1.04, 5.263, 23.29], [9.936, 3.414, 20.629], [3.858, 1.41, 20.105], [7.276, 2.912, 14.727], [6.29, 8.768, 23.298], [0.723, 7.086, 19.04], [7.371, 8.426, 19.137], [4.295, 8.193, 15.521], [4.874, 0.017, 22.816], [4.83, 7.093, 20.738], [6.14, 4.608, 14.927], [8.877, 0.017, 24.399], [7.734, 5.265, 24.826], [5.024, 3.408, 20.54], [10.175, 1.765, 24.769], [4.924, 5.266, 24.775], [2.152, 7.014, 23.008], [6.287, 1.768, 23.299], [6.442, 0.181, 14.276], [7.89, 5.55, 14.209], [3.626, 7.013, 24.4], [3.623, 3.514, 24.399], [10.322, 10.49, 20.696], [10.12, 7.013, 22.808], [4.924, 8.764, 24.772], [6.65, 10.5, 19.245], [2.481, 5.264, 24.821], [4.653, 0.279, 16.536], [0.874, 1.856, 21.172], [8.88, 7.015, 24.4], [7.734, 8.771, 24.826], [5.56, 7.261, 18.921], [2.14, 2.057, 19.298], [10.016, 3.785, 15.044], [4.872, 7.015, 22.815], [10.176, 5.262, 24.765], [4.872, 3.515, 22.817], [2.153, 3.516, 23.004], [10.176, 8.76, 24.768], [7.33, 1.03, 16.85], [0.892, 8.7, 21.185], [9.992, 6.5, 15.714], [8.118, 3.623, 20.044], [2.176, 8.613, 19.456], [8.212, 6.731, 19.838], [7.402, 7.018, 23.016], [7.582, 2.016, 18.875], [1.925, 5.342, 19.156], [6.18, 1.808, 21.213], [6.218, 8.658, 21.143], [5.666, 5.249, 21.104], [0.714, 3.607, 19.049], [3.096, 5.714, 17.552], [3.712, 0.09, 12.282], [4.853, 3.313, 15.729], [2.962, 6.694, 20.222], [5.743, 2.904, 18.716], [3.277, 4.505, 12.993], [10.221, 9.414, 12.996], [9.703, 8.296, 16.221], [9.676, 5.422, 14.074], [5.585, 1.95, 13.585], [9.863, 4.468, 12.344], [3.121, 4.138, 16.317], [2.515, 4.844, 14.566], [8.33, 9.022, 15.226], [2.954, 9.628, 16.028], [9.219, 1.391, 19.892], [3.141, 8.538, 17.753], [8.366, 10.171, 13.577], [3.126, 3.883, 20.042], [8.997, 8.593, 17.885], [5.799, 7.619, 11.587], [3.544, 2.45, 13.254], [8.81, 2.442, 15.671], [6.372, 8.54, 17.121], [9.512, 0.936, 14.893], [4.629, 7.295, 17.051], [6.334, 10.163, 16.069], [4.696, 2.107, 17.224], [2.797, 2.541, 17.523], [6.428, 1.968, 11.891], [5.613, 5.886, 16.321], [3.786, 9.07, 20.526], [0.598, 10.432, 14.374]]}, "structure_after_r2SCAN": {"cell_angstrom": [10.5, 10.5, 30.0], "elements": "Si O Si Si Si O O O O Si O O Si O O O O O Si O O Si O O Si Si O Si O Si O O O O Si O O Si O Si O O O Si Si O Si Si Si O Si O O O Si O O O O O O O O Si O O O O O Si O O Hf O Hf O O O O O O Hf O O O Hf Hf O Hf O O Hf Hf Hf O O Hf O Hf O O Hf Hf Hf O Hf O O O Hf O O Hf Hf Hf O O O O O O Hf O O Hf O O O O O O O O O O Hf O O Hf Hf O O O O O O O O O Nb O Nb Nb Mg O Mg O O Mg O O Mg O O O O Nb O O Nb Nb Mg O O O O Mg", "tags": "000010011100010000011100110110011101101110000110110000111001101111001000221212122212212122222111211121122122221122122121122111222221111112111111111111111111111111111111111111111", "positions_angstrom": [[8.664, 9.329, 6.168], [10.185, 8.838, 6.107], [7.684, 6.596, 6.021], [7.259, 2.282, 8.446], [7.281, 8.326, 11.424], [2.057, 10.131, 6.089], [5.978, 1.662, 7.653], [1.901, 4.101, 11.818], [3.647, 6.239, 12.19], [2.855, 2.379, 9.017], [9.453, 3.037, 5.174], [3.985, 9.291, 7.564], [4.941, 5.082, 6.194], [0.153, 0.079, 10.049], [10.035, 4.465, 7.423], [1.264, 8.725, 8.152], [8.048, 9.364, 7.688], [1.68, 3.224, 8.22], [7.469, 8.053, 8.487], [1.615, 0.174, 19.364], [3.854, 7.353, 9.766], [2.754, 1.081, 13.13], [6.226, 5.941, 5.678], [8.746, 0.332, 5.557], [5.316, 4.396, 9.115], [4.659, 6.654, 11.013], [8.416, 2.32, 7.331], [7.513, 1.023, 11.216], [4.134, 3.313, 9.262], [5.539, 1.998, 6.107], [4.389, 0.881, 5.837], [0.252, 6.817, 13.095], [0.14, 8.065, 10.689], [7.702, 1.267, 9.628], [3.386, 0.126, 6.878], [2.841, 1.516, 10.422], [0.454, 5.017, 9.844], [2.026, 5.938, 6.041], [9.029, 1.095, 11.935], [3.479, 10.503, 10.68], [6.79, 3.727, 8.983], [6.88, 1.986, 5.184], [7.811, 8.13, 5.419], [4.512, 8.522, 8.865], [0.859, 4.606, 8.337], [0.128, 2.614, 10.616], [0.044, 1.152, 11.28], [1.22, 8.806, 6.531], [0.401, 4.109, 11.195], [5.369, 5.333, 10.414], [9.922, 4.499, 5.794], [8.8, 5.603, 5.398], [1.813, 5.718, 7.642], [5.887, 7.891, 8.346], [10.091, 8.016, 12.247], [9.13, 2.748, 17.515], [7.23, 9.932, 11.691], [4.932, 5.23, 7.797], [3.539, 5.602, 5.575], [2.494, 0.429, 14.569], [1.176, 1.099, 12.513], [0.9, 5.006, 5.278], [4.744, 9.845, 9.892], [0.916, 9.146, 9.739], [7.928, 8.078, 9.98], [8.45, 7.731, 12.359], [4.967, 3.49, 5.883], [1.839, 7.519, 5.788], [2.343, 9.395, 10.418], [8.409, 1.913, 5.76], [7.998, 6.759, 7.635], [3.024, 1.074, 8.121], [6.546, 5.424, 23.422], [7.658, 3.674, 23.131], [5.497, 0.196, 20.793], [10.38, 0.171, 22.934], [5.226, 4.386, 13.287], [7.989, 1.924, 24.945], [0.657, 5.432, 21.181], [5.18, 1.921, 24.897], [10.378, 3.666, 22.93], [3.882, 0.171, 24.52], [9.253, 9.232, 20.525], [2.41, 0.17, 23.128], [7.66, 0.176, 23.132], [10.179, 7.297, 20.759], [1.295, 1.921, 23.411], [0.83, 9.282, 15.937], [1.296, 8.921, 23.413], [2.738, 8.922, 24.943], [2.737, 1.924, 24.937], [9.134, 3.671, 24.518], [1.296, 5.42, 23.412], [10.175, 3.555, 20.746], [4.144, 1.569, 20.223], [7.298, 3.064, 14.801], [6.547, 8.925, 23.42], [0.974, 7.236, 19.178], [7.664, 8.595, 19.274], [4.818, 8.72, 15.652], [5.13, 0.174, 22.937], [5.102, 7.238, 20.846], [6.174, 4.764, 14.936], [9.134, 0.173, 24.52], [7.991, 5.422, 24.948], [5.292, 3.565, 20.662], [10.432, 1.922, 24.89], [5.181, 5.422, 24.896], [2.409, 7.171, 23.13], [6.544, 1.924, 23.421], [6.508, 0.389, 14.301], [7.905, 5.657, 14.168], [3.883, 7.17, 24.522], [3.88, 3.671, 24.52], [10.613, 10.66, 20.809], [10.377, 7.17, 22.93], [5.18, 8.921, 24.893], [6.953, 10.672, 19.41], [2.737, 5.421, 24.942], [4.657, 0.546, 16.631], [1.144, 2.001, 21.295], [9.136, 7.171, 24.521], [7.99, 8.927, 24.947], [5.815, 7.317, 18.994], [2.414, 2.214, 19.432], [9.974, 3.842, 15.048], [5.129, 7.171, 22.937], [10.432, 5.419, 24.887], [5.129, 3.671, 22.938], [2.409, 3.673, 23.125], [10.432, 8.916, 24.889], [7.247, 1.222, 16.878], [1.186, 8.862, 21.298], [9.981, 6.58, 15.684], [8.4, 3.787, 20.059], [2.429, 8.742, 19.541], [8.461, 6.89, 20.006], [7.658, 7.175, 23.137], [7.835, 2.136, 18.96], [2.172, 5.477, 19.311], [6.444, 1.977, 21.348], [6.48, 8.804, 21.26], [5.938, 5.408, 21.23], [0.96, 3.745, 19.196], [3.233, 5.803, 17.701], [3.72, 0.08, 12.278], [4.956, 3.574, 15.9], [3.229, 6.865, 20.356], [6.019, 3.083, 18.847], [3.29, 4.522, 13.041], [10.201, 9.415, 13.026], [9.732, 8.368, 16.2], [9.682, 5.459, 14.06], [5.678, 2.157, 13.545], [9.834, 4.505, 12.323], [3.206, 4.287, 16.443], [2.573, 4.873, 14.628], [8.31, 9.101, 15.271], [3.084, 9.818, 16.086], [9.435, 1.544, 20.089], [3.308, 8.613, 17.743], [8.376, 10.238, 13.614], [3.389, 4.026, 20.192], [9.191, 8.626, 17.931], [5.84, 7.63, 11.593], [3.57, 2.473, 13.255], [8.819, 2.448, 15.714], [6.571, 8.826, 17.376], [9.532, 0.992, 14.866], [4.964, 7.603, 17.19], [6.251, 10.287, 16.045], [4.959, 2.321, 17.348], [3.011, 2.683, 17.662], [6.457, 1.972, 11.846], [5.662, 6.216, 16.211], [4.096, 9.228, 20.504], [0.629, 10.467, 14.354]]}, "run_times": ["melt and quench of 2 cells with the learned potential PET-MAD, 64 runs (177 atoms): 2,523 to 6,088 s each on 4 vCPUs (AMD EPYC, Intel Xeon).", "r²SCAN relaxation, 128 runs (177 atoms): 108 to 919 s each on 16 vCPUs (AMD EPYC, Intel Xeon).", "HSE06 single point, 4 runs (177 atoms): 481 to 632 s each on 16 vCPUs (AMD EPYC)."]}